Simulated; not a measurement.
{"series": "Ions by the loss of H from MHFCl, in the gas", "what_changes": "the central atom, M", "about": "These values are gathered from the members' own records, and the series may have further members that aren't given here. A pair of members is compared in the methods that have both. The methods disagree on it if two put it in opposite orders, each by more than any stated margin, and it's otherwise too close to tell if one is within that margin. Signs are counted likewise. A percentage is null where the mean size is within the margin. Agreement between methods doesn't show that they're right.", "quantities": [{"quantity": "the threshold at 0 K of dissociative attachment, with the electron on what is lost, in eV", "methods_and_checks": ["A threshold is the least energy that an electron has to bring for the parts at rest, with no barrier or resonance calculated, and a negative one means that the step gives out energy. Single points in PySCF, in a triple-zeta basis with diffuse functions (quadruple zeta for CCSD(T)), on ωB97X-D3(BJ) structures, with a shared spin–orbit shift and, unless the value is vertical, zero-point energy. A member may never have been made. Each ion has the lowest form that any start reached. Other isomers weren't searched for, and may lie lower. Thresholds of attachment aren't checked against measurements."], "members": [{"member": "e⁻ + BHFCl → BFCl + H⁻", "ωB97M-V": 3.81, "PBE0-D3(BJ)": 3.76, "r²SCAN-D4": 3.61, "B2GP-PLYP-D3(BJ)": 3.95, "CCSD(T)": 3.81}, {"member": "e⁻ + AlHFCl → AlFCl + H⁻", "ωB97M-V": 2.9, "PBE0-D3(BJ)": 2.81, "r²SCAN-D4": 2.74, "B2GP-PLYP-D3(BJ)": 3.01, "CCSD(T)": 2.91}, {"member": "e⁻ + GaHFCl → GaFCl + H⁻", "ωB97M-V": 2.56, "PBE0-D3(BJ)": 2.6, "r²SCAN-D4": 2.54, "B2GP-PLYP-D3(BJ)": 2.75, "CCSD(T)": 2.67}, {"member": "e⁻ + InHFCl → InFCl + H⁻", "ωB97M-V": 2.15, "PBE0-D3(BJ)": 2.16, "r²SCAN-D4": 2.08, "B2GP-PLYP-D3(BJ)": 2.27, "CCSD(T)": 2.19}, {"member": "e⁻ + CHFCl → CFCl + H⁻", "ωB97M-V": 2.39, "PBE0-D3(BJ)": 2.8, "r²SCAN-D4": 2.72, "B2GP-PLYP-D3(BJ)": 2.77, "CCSD(T)": 2.45}, {"member": "e⁻ + SiHFCl → SiFCl + H⁻", "ωB97M-V": 0.94, "PBE0-D3(BJ)": 1.37, "r²SCAN-D4": 1.43, "B2GP-PLYP-D3(BJ)": 1.37, "CCSD(T)": 1.14}, {"member": "e⁻ + GeHFCl → GeFCl + H⁻", "ωB97M-V": 0.33, "PBE0-D3(BJ)": 0.59, "r²SCAN-D4": 0.61, "B2GP-PLYP-D3(BJ)": 0.6, "CCSD(T)": 0.44}], "agreement": {"margin": 0.05, "all methods": {"on_each_member's_sign": {"agree": 7, "disagree": 0}, "on_each_pair's_order": {"agree": 19, "disagree": 1, "too_close_to_tell": 1}}, "PBE0-D3(BJ) against ωB97M-V": {"on_each_member's_sign": {"agree": 7, "disagree": 0}, "on_each_pair's_order": {"agree": 19, "disagree": 1, "too_close_to_tell": 1}, "mean_difference": 0.144, "mean_absolute_difference_as_percent_of_the_mean_size": 8.6, "mean_absolute_difference_in_changes_between_members_as_percent_of_their_mean_size": 18.5}, "r²SCAN-D4 against ωB97M-V": {"on_each_member's_sign": {"agree": 7, "disagree": 0}, "on_each_pair's_order": {"agree": 19, "disagree": 1, "too_close_to_tell": 1}, "mean_difference": 0.0929, "mean_absolute_difference_as_percent_of_the_mean_size": 10.3, "mean_absolute_difference_in_changes_between_members_as_percent_of_their_mean_size": 23.0}, "B2GP-PLYP-D3(BJ) against ωB97M-V": {"on_each_member's_sign": {"agree": 7, "disagree": 0}, "on_each_pair's_order": {"agree": 20, "disagree": 0, "too_close_to_tell": 1}, "mean_difference": 0.234, "mean_absolute_difference_as_percent_of_the_mean_size": 10.9, "mean_absolute_difference_in_changes_between_members_as_percent_of_their_mean_size": 10.9}, "CCSD(T) against ωB97M-V": {"on_each_member's_sign": {"agree": 7, "disagree": 0}, "on_each_pair's_order": {"agree": 21, "disagree": 0}, "mean_difference": 0.0757, "mean_absolute_difference_as_percent_of_the_mean_size": 3.5, "mean_absolute_difference_in_changes_between_members_as_percent_of_their_mean_size": 5.9}}}, {"quantity": "the threshold at 0 K of dissociative ionisation, in eV", "methods_and_checks": ["A threshold is the least energy that an electron has to bring for the parts at rest, with no barrier or resonance calculated, and a negative one means that the step gives out energy. Single points in PySCF, in a triple-zeta basis with diffuse functions (quadruple zeta for CCSD(T)), on ωB97X-D3(BJ) structures, with a shared spin–orbit shift and, unless the value is vertical, zero-point energy. A member may never have been made. Each ion has the lowest form that any start reached. Other isomers weren't searched for, and may lie lower. The check that follows covers only the members that are marked as within it. On 16 measured thresholds of dissociative ionisation (of halomethanes, three hydrides and three carbonyls), ωB97M-V is off by a mean of 0.25 eV (2.1%), which passes the limit of 3% that was set beforehand, as do its trends."], "members": [{"member": "e⁻ + BHFCl → BFCl⁺ + H + 2 e⁻", "ωB97M-V": 12.3, "PBE0-D3(BJ)": 12.31, "r²SCAN-D4": 12.31, "B2GP-PLYP-D3(BJ)": 12.3, "CCSD(T)": 12.39}, {"member": "e⁻ + AlHFCl → AlFCl⁺ + H + 2 e⁻", "ωB97M-V": 11.77, "PBE0-D3(BJ)": 11.72, "r²SCAN-D4": 11.76, "B2GP-PLYP-D3(BJ)": 11.71, "CCSD(T)": 11.82}, {"member": "e⁻ + GaHFCl → GaFCl⁺ + H + 2 e⁻", "ωB97M-V": 11.95, "PBE0-D3(BJ)": 11.86, "r²SCAN-D4": 11.99, "B2GP-PLYP-D3(BJ)": 11.87, "CCSD(T)": 12.01}, {"member": "e⁻ + InHFCl → InFCl⁺ + H + 2 e⁻", "ωB97M-V": 11.41, "PBE0-D3(BJ)": 11.28, "r²SCAN-D4": 11.38, "B2GP-PLYP-D3(BJ)": 11.32, "CCSD(T)": 11.43}, {"member": "e⁻ + CHFCl → CFCl⁺ + H + 2 e⁻", "ωB97M-V": 13.28, "PBE0-D3(BJ)": 13.28, "r²SCAN-D4": 13.23, "B2GP-PLYP-D3(BJ)": 13.26, "CCSD(T)": 13.33}, {"member": "e⁻ + SiHFCl → SiFCl⁺ + H + 2 e⁻", "ωB97M-V": 11.83, "PBE0-D3(BJ)": 11.91, "r²SCAN-D4": 11.92, "B2GP-PLYP-D3(BJ)": 11.87, "CCSD(T)": 11.98}, {"member": "e⁻ + GeHFCl → GeFCl⁺ + H + 2 e⁻", "ωB97M-V": 11.81, "PBE0-D3(BJ)": 11.79, "r²SCAN-D4": 11.87, "B2GP-PLYP-D3(BJ)": 11.79, "CCSD(T)": 11.92}], "agreement": {"margin": 0.05, "all methods": {"on_each_member's_sign": {"agree": 7, "disagree": 0}, "on_each_pair's_order": {"agree": 18, "disagree": 0, "too_close_to_tell": 3}}, "PBE0-D3(BJ) against ωB97M-V": {"on_each_member's_sign": {"agree": 7, "disagree": 0}, "on_each_pair's_order": {"agree": 18, "disagree": 0, "too_close_to_tell": 3}, "mean_difference": -0.0286, "mean_absolute_difference_as_percent_of_the_mean_size": 0.5, "mean_absolute_difference_in_changes_between_members_as_percent_of_their_mean_size": 12.9}, "r²SCAN-D4 against ωB97M-V": {"on_each_member's_sign": {"agree": 7, "disagree": 0}, "on_each_pair's_order": {"agree": 19, "disagree": 0, "too_close_to_tell": 2}, "mean_difference": 0.0157, "mean_absolute_difference_as_percent_of_the_mean_size": 0.3, "mean_absolute_difference_in_changes_between_members_as_percent_of_their_mean_size": 9.5}, "B2GP-PLYP-D3(BJ) against ωB97M-V": {"on_each_member's_sign": {"agree": 7, "disagree": 0}, "on_each_pair's_order": {"agree": 18, "disagree": 0, "too_close_to_tell": 3}, "mean_difference": -0.0329, "mean_absolute_difference_as_percent_of_the_mean_size": 0.4, "mean_absolute_difference_in_changes_between_members_as_percent_of_their_mean_size": 8.7}, "CCSD(T) against ωB97M-V": {"on_each_member's_sign": {"agree": 7, "disagree": 0}, "on_each_pair's_order": {"agree": 18, "disagree": 0, "too_close_to_tell": 3}, "mean_difference": 0.0757, "mean_absolute_difference_as_percent_of_the_mean_size": 0.6, "mean_absolute_difference_in_changes_between_members_as_percent_of_their_mean_size": 8.1}}}, {"quantity": "the threshold at 0 K of dissociative attachment, with the electron on what remains, in eV", "methods_and_checks": ["A threshold is the least energy that an electron has to bring for the parts at rest, with no barrier or resonance calculated, and a negative one means that the step gives out energy. Single points in PySCF, in a triple-zeta basis with diffuse functions (quadruple zeta for CCSD(T)), on ωB97X-D3(BJ) structures, with a shared spin–orbit shift and, unless the value is vertical, zero-point energy. A member may never have been made. Each ion has the lowest form that any start reached. Other isomers weren't searched for, and may lie lower. Thresholds of attachment aren't checked against measurements."], "members": [{"member": "e⁻ + BHFCl → BFCl⁻ + H", "ωB97M-V": 3.11, "PBE0-D3(BJ)": 3.16, "r²SCAN-D4": 3.18, "B2GP-PLYP-D3(BJ)": 3.2, "CCSD(T)": 3.11}, {"member": "e⁻ + AlHFCl → AlFCl⁻ + H", "ωB97M-V": 1.37, "PBE0-D3(BJ)": 1.31, "r²SCAN-D4": 1.46, "B2GP-PLYP-D3(BJ)": 1.42, "CCSD(T)": 1.43}, {"member": "e⁻ + GaHFCl → GaFCl⁻ + H", "ωB97M-V": 0.28, "PBE0-D3(BJ)": 0.28, "r²SCAN-D4": 0.35, "B2GP-PLYP-D3(BJ)": 0.31, "CCSD(T)": 0.37}, {"member": "e⁻ + InHFCl → InFCl⁻ + H", "ωB97M-V": -0.34, "PBE0-D3(BJ)": -0.41, "r²SCAN-D4": -0.37, "B2GP-PLYP-D3(BJ)": -0.51, "CCSD(T)": -0.39}, {"member": "e⁻ + CHFCl → CFCl⁻ + H", "ωB97M-V": 2.17, "PBE0-D3(BJ)": 2.23, "r²SCAN-D4": 2.15, "B2GP-PLYP-D3(BJ)": 2.18, "CCSD(T)": 2.17}, {"member": "e⁻ + SiHFCl → SiFCl⁻ + H", "ωB97M-V": 1.04, "PBE0-D3(BJ)": 1.05, "r²SCAN-D4": 1.17, "B2GP-PLYP-D3(BJ)": 1.13, "CCSD(T)": 1.13}, {"member": "e⁻ + GeHFCl → GeFCl⁻ + H", "ωB97M-V": 0.0, "PBE0-D3(BJ)": 0.0, "r²SCAN-D4": 0.07, "B2GP-PLYP-D3(BJ)": 0.01, "CCSD(T)": 0.06}], "agreement": {"margin": 0.05, "all methods": {"on_each_member's_sign": {"agree": 6, "disagree": 0, "too_close_to_tell": 1}, "on_each_pair's_order": {"agree": 21, "disagree": 0}}, "PBE0-D3(BJ) against ωB97M-V": {"on_each_member's_sign": {"agree": 6, "disagree": 0, "too_close_to_tell": 1}, "on_each_pair's_order": {"agree": 21, "disagree": 0}, "mean_difference": -0.00143, "mean_absolute_difference_as_percent_of_the_mean_size": 3.0, "mean_absolute_difference_in_changes_between_members_as_percent_of_their_mean_size": 3.9}, "r²SCAN-D4 against ωB97M-V": {"on_each_member's_sign": {"agree": 6, "disagree": 0, "too_close_to_tell": 1}, "on_each_pair's_order": {"agree": 21, "disagree": 0}, "mean_difference": 0.0543, "mean_absolute_difference_as_percent_of_the_mean_size": 5.8, "mean_absolute_difference_in_changes_between_members_as_percent_of_their_mean_size": 4.4}, "B2GP-PLYP-D3(BJ) against ωB97M-V": {"on_each_member's_sign": {"agree": 6, "disagree": 0, "too_close_to_tell": 1}, "on_each_pair's_order": {"agree": 21, "disagree": 0}, "mean_difference": 0.0157, "mean_absolute_difference_as_percent_of_the_mean_size": 5.4, "mean_absolute_difference_in_changes_between_members_as_percent_of_their_mean_size": 6.2}, "CCSD(T) against ωB97M-V": {"on_each_member's_sign": {"agree": 6, "disagree": 0, "too_close_to_tell": 1}, "on_each_pair's_order": {"agree": 21, "disagree": 0}, "mean_difference": 0.0357, "mean_absolute_difference_as_percent_of_the_mean_size": 4.2, "mean_absolute_difference_in_changes_between_members_as_percent_of_their_mean_size": 4.2}}}]}